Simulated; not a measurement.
{"formula": "Ta3W", "space_group": "Cmmm", "property": "surface energy and work function", "of": {"face": "(0 0 1)", "terminations": ["Ta, with W at 2.23 Å beneath it as cut", "Ta, with Ta at 2.37 Å and W at 4.60 Å beneath it as cut"]}, "method": {"name": "r²SCAN on a slab", "program": "dft", "known_error": "In our r²SCAN tests, work functions were 0.2 eV too low on average and up to 0.7 (37 faces of 16 crystals), and five elements' mean surface energies within 21% of measurement; compounds' are untested."}, "notes": ["The surface stress is rough: in our test on one face of a metal, it went from 0.8 to 1.9 N/m with the mesh and the thickness.", "The cut breaks 52.8 Ta–Ta (2.87 to 3.33 Å) bonds per nm², for the two new faces together.", "The slab's two sides differ, so its energy and stress are their means, and any pair of numbers is in the order of the terminations.", "The slab is bare and stoichiometric. A learned potential (PET-OMat) chose its cut and starting positions, from which r²SCAN relaxed it, with its middle held. A reconstruction may have been missed, and no other thickness was tried.", "The values leave out spin–orbit coupling."], "caution": "The crystal's structure or ground state is in some doubt; see the notes after the results.", "structure": {"cell": {"a": 3.248, "b": 4.663, "c": 9.199}, "sites": [["Ta", "2a", 0, 0, 0], ["Ta", "4l", 0, 0.5, 0.2578], ["W", "2d", 0, 0, 0.5]], "relaxed_in": "r²SCAN", "starting_structure": "a calculated one from the Alexandria database", "slab": {"atoms": 8, "thickness_A": 18.4, "surface_cell": {"a": 2.84, "b": 2.84, "gamma": 110.3}}}, "values": {"mean_surface_energy_J_per_m2": 2.62, "work_function_eV": [4.77, 4.97], "mean_tensile_surface_stress_averaged_over_directions_N_per_m": 3.6, "outer_atoms_move_out_from_slab_middle_A": [{"Ta": -0.05}, {"Ta": -0.09}]}, "ground_state": {"method": "r²SCAN", "program": "dft", "energy_above_hull_meV_per_atom": 39, "magnetic_order": "none"}, "notes_on_the_results": {"notes": ["The remaining notes are on the crystal's structure and ground state.", "The crystal lies 39 meV per atom above another structure of this formula, one from Alexandria in space group Immm."]}, "run_times": {"this_property": ["The learned potential PET-OMat, first guess at the structure, which DFT may not use (4 atoms): 9 s on 4 vCPUs (AMD EPYC).", "The learned potential PET-OMat, screening and relaxations of candidate slabs, 3 runs (at most 112 atoms): from 29 s (1 face) to 55 s (13 faces) on 16 vCPUs, summing to 1.9 min.", "r²SCAN relaxation in a fixed cell, 5 runs (cell with vacuum): from 13 s (8 atoms, 169 k-points, 6 steps) to 2.1 min (48 atoms, 26 k-points, 6 steps) on 16 vCPUs, summing to 5.5 min.", "r²SCAN single point, 4 runs: from 29 s (4 atoms, 3,200 k-points) to 71 s (4 atoms, 3,120 k-points) on 4 vCPUs (AMD EPYC), summing to 3.2 min.", "r²SCAN single point, 6 runs: from 15 s (8 atoms, 1,500 k-points) to 1.7 min (48 atoms, 60 k-points, cell with vacuum) on 16 vCPUs (AMD EPYC), summing to 6.0 min.", "Together these used 3.8 vCPU-hours.", "These runs were for 5 cuts of its faces together."]}}